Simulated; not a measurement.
{"formula": "Au4Ga2Sn", "space_group": "Cmmm", "property": "orbital make-up of the electronic states", "method": {"name": "r²SCAN, with Löwdin's projections of the states", "program": "our DFT code", "known_error": "In our tests on 61 crystals, our DFT code and VASP agreed within 0.05 eV on a centre and 1 point on a share nine times in ten, but another choice of orbitals often changes a share by 10 to 60% of itself, and typically moves a centre by 0.1 eV, or by 0.3 for an early metal's d and 0.7 for a metal's p."}, "notes": ["Our DFT code projects the states on free atoms' orbitals, made orthogonal by Löwdin's method, and our own script averages over energy, so counts and shares are approximate.", "A shell's centre is the mean energy of the middle 80% of its filled states, over all its element's atoms, and its marks are the means around their 10% and 90% points. Its count includes its share of the bonds, so a formally empty shell has one too.", "Energies are from the Fermi level, and states are counted down to −12 eV, or −17 for Ga 4s, Ga 4p, Sn 5s and Sn 5p. A shell may have gaps between its marks, so its centre is a mean and needn't be a level. Weight in a distant band can pull a mark far out, and the centre too.", "Densities of states are of both spins, and are converged to about 5%, except beside narrow peaks and in dips. Those at the Fermi level are averaged over about 0.1 eV, so beside a steep edge they take in its tail.", "The rest of the states lies in shells that aren't named, such as most elements' outer s, or in no orbital, as between the atoms. Most metals' empty p shells aren't projected on, so their neighbours' counts and shares take in part of that weight.", "These states are calculated without spin–orbit coupling, which would split Au 5d and Sn 5p."], "structure": {"cell": {"a": 7.6, "b": 10.097, "c": 3.562}, "sites": [["Au", "4g", 0.1949, 0, 0], ["Au", "4j", 0, 0.1951, 0.5], ["Ga", "4e", 0.25, 0.25, 0], ["Sn", "2c", 0.5, 0, 0.5]], "relaxed_in": "r²SCAN", "starting_structure": "a calculated one from the Alexandria database"}, "values": {"filled_shells": {"Au 5d": {"electrons_per_atom": 9.6, "centre_eV": -4.83, "lower_mark_eV": -6.3, "upper_mark_eV": -3.4}, "Ga 4s": {"electrons_per_atom": 1.4, "centre_eV": -6.49, "lower_mark_eV": -9.5, "upper_mark_eV": -1.0}, "Ga 4p": {"electrons_per_atom": 2.1, "centre_eV": -4.22, "lower_mark_eV": -8.0, "upper_mark_eV": -0.7}, "Sn 5s": {"electrons_per_atom": 1.7, "centre_eV": -6.41, "lower_mark_eV": -9.6, "upper_mark_eV": -1.1}, "Sn 5p": {"electrons_per_atom": 2.3, "centre_eV": -3.53, "lower_mark_eV": -7.5, "upper_mark_eV": -0.6}}, "states_at_the_fermi_level_per_eV_per_atom": 0.35, "mean_states_per_eV_per_atom_in_ranges_from_the_fermi_level": {"−1.5 to 0 eV": 0.35, "−0.3 to 0 eV": 0.34, "0 to 0.3 eV": 0.33, "0 to 1.5 eV": 0.33}, "shares_at_the_fermi_level_percent": {"Ga 4p": 27, "Sn 5p": 18, "Au 5d": 15, "Ga 4s": 13, "Sn 5s": 4, "the rest": 23}, "states_at_the_fermi_level_per_eV_per_atom_of_its_element": {"Au 5d": 0.092, "Ga 4s": 0.15, "Ga 4p": 0.32, "Sn 5s": 0.11, "Sn 5p": 0.44}}, "ground_state": {"method": "r²SCAN", "program": "our DFT code", "energy_above_hull_meV_per_atom": 67, "magnetic_order": "none"}, "notes_on_the_results": {"notes": ["Within 1.5 eV of the Fermi level the density of states, per eV and atom and averaged over about 0.1 eV, is highest (0.39) at −1.15 eV. Within 1.5 eV of the Fermi level it is lowest (0.29) at the lower end of that range."]}, "run_times": {"this_property": ["Our DFT code, r²SCAN single point with density of states (7 atoms, 360 k-points, 2,178-point k-mesh for the density of states): 14 s on 16 vCPUs (AMD EPYC)."]}}